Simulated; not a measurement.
{"formula": "Y2SnP", "space_group": "R-3m", "property": "relaxed structure and formation energy", "method": {"name": "r²SCAN+rVV10", "program": "dft"}, "notes": ["A learned potential took the relaxation's first steps, and DFT finished it. No distortion of lower symmetry was looked for, except any that an order of spins or orbitals brings, so the crystal may be unstable against one.", "The values with spin–orbit coupling rest on a further run, with no atom moved. All the others leave it out.", "The hull is built from a list of measured and predicted phases of these elements, in the same method. Most of those were relaxed by a learned potential and then loosely by DFT, which in a few left the potential's cell as it was.", "In our tests the cohesive energies of 22 transition metals missed by 0.4 eV per atom on average, and a compound carries its elements' errors in proportion.", "The states at the Fermi level are averaged over about 0.1 eV.", "Our list of phases has no other structure of this formula, so none was compared."], "values": {"formation_energy_eV_per_atom": -1.315, "energy_above_hull_meV_per_atom": 74, "cohesive_energy_eV_per_atom": 5.24, "band_gap_eV": 0.0, "states_at_fermi_level_per_eV_per_atom": 0.31, "unenhanced_sommerfeld_coefficient_mJ_per_K2_per_mol_of_atoms": 0.73, "density_g_per_cm3": 5.28, "volume_Å3_per_atom": 25.73, "magnetic_order": "none", "formation_energy_with_spin_orbit_eV_per_atom": -1.317, "band_gap_with_spin_orbit_eV": 0.0, "states_at_fermi_level_with_spin_orbit_per_eV_per_atom": 0.32, "dimensions_of_bonding": 3, "is_polar": false, "nearest_neighbours_Å": {"Y–P": 2.79, "Y–Sn": 3.17}, "neighbours": {"Y": "3 P at 2.79 Å and 3 Sn at 3.17 Å", "Sn": "6 Y at 3.17 Å [octahedron, angles 77 to 103°]", "P": "6 Y at 2.79 Å [PY₆ octahedron]"}, "shortest_distances_of_other_pairs_Å": {"Y–Y": 3.92, "Sn–Sn": 3.95}, "lowest_mixture_of_other_formulas": [{"formula": "YP", "space_group": "Fm-3m", "share_of_atoms": 0.5, "formation_energy_eV_per_atom": -1.885, "structure_is_from": "the Materials Project"}, {"formula": "YSn", "space_group": "Cmcm", "share_of_atoms": 0.5, "formation_energy_eV_per_atom": -0.891, "structure_is_by_analogy": true}], "energy_above_that_mixture_meV_per_atom": 74}, "structure": {"cell": {"a": 3.955, "c": 22.796}, "sites": [["Y", "6c", 0, 0, 0.2367], ["Sn", "3a", 0, 0, 0], ["P", "3b", 0, 0, 0.5]], "relaxed_in": "r²SCAN+rVV10", "before_relaxation": {"source": "a calculated one from the Alexandria database", "space_group": "R-3m", "cell": {"a": 3.946, "c": 23.157}, "sites": [["Y", "6c", 0, 0, 0.2355], ["Sn", "3a", 0, 0, 0], ["P", "3b", 0, 0, 0.5]]}}, "notes_on_the_results": {"notes": ["Through its 3 P, Y shares edges with 3 Y, and corners with 9 Y (Y–P–Y 90 to 180°). That count leaves out Sn.", "The formation energy is relative to hcp Y (ferromagnetic in r²SCAN+rVV10, unlike the real metal; the moments lower that metal by about 40 meV per Y atom), grey Sn and black P (measured enthalpies usually start from red P or else from white P, which lies higher).", "No lower state came from starting with parallel spins."], "on_the_method": {"known_error": "On compounds with a large volume per atom in our tests, it missed measured formation enthalpies by 0.06 eV per atom and volumes by 1.7% on average. Its competing phases and elements may have used any of our builds. Put on one zero, their energies agreed within 0.13 meV per atom in nine of ten, but about one magnetic run in fifty ended in another state."}}, "run_times": {"relaxation_and_ground_state": ["The learned potential PET-MAD, first guess at the structure, which DFT may not use (4 atoms): 14 s on 4 vCPUs (AMD EPYC).", "r²SCAN+rVV10 single point, 4 runs (4 atoms): from 5 s (100 k-points, spin-polarised) to 7 s (392 k-points, spin-polarised, light settings) on 4 vCPUs (AMD EPYC), summing to 23 s.", "r²SCAN+rVV10 relaxation (4 atoms, 400 k-points, 5 steps): 9 s on 4 vCPUs (AMD EPYC).", "r²SCAN+rVV10 relaxation (4 atoms, 2,646 k-points, 5 steps): 13 s on 16 vCPUs (AMD EPYC).", "r²SCAN+rVV10 single point with band energies (4 atoms, 400 k-points, bands at 276 k-points): 10 s on 4 vCPUs (AMD EPYC).", "r²SCAN+rVV10 single point with density of states (4 atoms, 1,350 k-points): 16 s on 4 vCPUs (AMD EPYC).", "r²SCAN+rVV10+SOC single point with density of states (4 atoms, 1,350 k-points): 15 s on 16 vCPUs (AMD EPYC).", "Together these used 12 vCPU-minutes."]}}